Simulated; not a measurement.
{"material": "amorphous Hf₀.₇Si₀.₃O₁.₄₅N₀.₃₆ on GaN", "family": "amorphous insulators on GaN and silicon carbide", "design": {"channel": "GaN", "host": "Hf", "guest": "Si", "share": 0.3, "nitrogen": 0.2}, "what": "one periodic stack of amorphous Hf₀.₇Si₀.₃O₁.₄₅N₀.₃₆ and GaN(0001), with two interfaces", "formula": "Ga120Hf28H18N136O65Si12", "method": "Quenched from the melt with the learned potential PET-MAD, and partly relaxed in r²SCAN with the channel's inner planes held. The barriers use this stack's line-up, HSE06 edges for the channel, and dielectric-dependent PBE0 edges for the vibrating glass. The channel is two mirrored halves, whose backs are capped with hydrogen and face each other across a gap.", "check_against_measurements": {"summary": "Barriers for holes were compared with 18 photoemission values from three groups, mostly of simple oxides on GaN. A change of insulator within one group's values was 0.63 eV off, against 1.03 eV for predicting no change, but among the metal oxides alone it was hardly better than predicting no change. Barriers for electrons failed the same check (1.6 eV off, no better than no change), and oxynitrides, the interface's own dipole and the other properties are unchecked.", "properties": {"barrier for holes": {"bar": "missed, with an error in a change of 0.63 eV, where 0.5 was allowed and predicting no change gives 1.03", "least_change_taken_as_resolved": "0.65 eV"}}, "failed": {"barrier for electrons": "an error in a change of 1.63 eV, against a bar of 0.50 and 1.60 for predicting no change"}}, "known_limit": "Against 12 measured cases on GaN and SiC, ten of this method's conduction edges were within about 0.8 eV, as often high as low. MgO's was about 3 eV too low, and that of an oxide of Al and Ti 1.5 eV too high. So a change in the barrier for electrons between insulators was no better than predicting none.", "caveats": ["By our own rule, a cell is partly crystallised if its cations' strongest Bragg peak is over half a perfect crystal's. Glassy ones have 0.15 to 0.4 of it, and some lie between.", "The hybrid's gaps of these glasses can miss those of real films by about 2 eV either way. Silica's is 9.9 eV against a measured 8.9 (Afanas'ev and Stesmans, 2000), and MgO's barriers on GaN are 2.3 eV for holes and 0.1 for electrons, against a measured 1.2 and 2.8 (Supardan and colleagues, 2019)."], "against_photoemission": "This very pair wasn't compared. In the check's HfO₂ on GaN, the barrier for holes is 0.31 eV above the median of 2 series of measurements (whose values span 1.3 eV). Nitrogen moves the valence edge, and this design may miss by another amount.", "quench_ps": 13.8, "partly_crystallised": false, "strongest_bragg_peak_of_the_cations": 0.364, "barriers_ev": {"electrons": 2.081, "holes": 0.032}, "r2scan_gap_at_one_k_point_ev": 1.825, "largest_force_left_ev_angstrom": 0.106, "structure_from_learned_potential": {"lattice_angstrom": [[9.567, 5.524, 0.0], [-9.567, 5.524, 0.0], [0.0, 0.0, 46.036]], "sites_fractional": [["Ga", 0.9991, 0.5018, 0.6087], ["Ga", 0.1605, 0.8376, 0.6113], ["Ga", 0.9938, 0.0032, 0.6079], ["Ga", 0.1622, 0.3334, 0.6095], ["Ga", 0.3264, 0.6653, 0.6108], ["Ga", 0.3317, 0.1649, 0.6026], ["Ga", 0.4939, 0.5003, 0.6065], ["Ga", 0.6545, 0.8295, 0.6085], ["Ga", 0.493, 0.998, 0.6111], ["Ga", 0.6732, 0.3373, 0.6126], ["Ga", 0.8242, 0.6682, 0.6051], ["Ga", 0.8296, 0.1674, 0.6111], ["N", 0.1636, 0.6719, 0.5964], ["N", 0.3271, 0.9977, 0.5944], ["N", 0.1644, 0.167, 0.5954], ["N", 0.3267, 0.4978, 0.5946], ["N", 0.4896, 0.8325, 0.595], ["N", 0.5016, 0.3335, 0.5969], ["N", 0.6576, 0.6657, 0.5929], ["N", 0.8248, 0.9986, 0.5959], ["N", 0.6643, 0.1682, 0.597], ["N", 0.8324, 0.5026, 0.5955], ["N", 0.9942, 0.8365, 0.595], ["N", 0.9943, 0.3324, 0.595], ["Ga", 0.167, 0.6677, 0.5536], ["Ga", 0.333, 0.9977, 0.5523], ["Ga", 0.1653, 0.1671, 0.5521], ["Ga", 0.3319, 0.5003, 0.5527], ["Ga", 0.498, 0.833, 0.5532], ["Ga", 0.5025, 0.3347, 0.5527], ["Ga", 0.6655, 0.6674, 0.5515], ["Ga", 0.8313, 0.9999, 0.5532], ["Ga", 0.6666, 0.1666, 0.5541], ["Ga", 0.8335, 0.4994, 0.5529], ["Ga", 0.0006, 0.8342, 0.5527], ["Ga", 0.9986, 0.3328, 0.5531], ["N", 0.0, 0.5, 0.5392], ["N", 0.1667, 0.8333, 0.5392], ["N", 0.0, 0.0, 0.5392], ["N", 0.1667, 0.3333, 0.5392], ["N", 0.3333, 0.6667, 0.5392], ["N", 0.3333, 0.1667, 0.5392], ["N", 0.5, 0.5, 0.5392], ["N", 0.6667, 0.8333, 0.5392], ["N", 0.5, 0.0, 0.5392], ["N", 0.6667, 0.3333, 0.5392], ["N", 0.8333, 0.6667, 0.5392], ["N", 0.8333, 0.1667, 0.5392], ["Ga", 0.0, 0.5, 0.4966], ["Ga", 0.1667, 0.8333, 0.4966], ["Ga", 0.0, 0.0, 0.4966], ["Ga", 0.1667, 0.3333, 0.4966], ["Ga", 0.3333, 0.6667, 0.4966], ["Ga", 0.3333, 0.1667, 0.4966], ["Ga", 0.5, 0.5, 0.4966], ["Ga", 0.6667, 0.8333, 0.4966], ["Ga", 0.5, 0.0, 0.4966], ["Ga", 0.6667, 0.3333, 0.4966], ["Ga", 0.8333, 0.6667, 0.4966], ["Ga", 0.8333, 0.1667, 0.4966], ["N", 0.1667, 0.6667, 0.4827], ["N", 0.3333, 1.0, 0.4827], ["N", 0.1667, 0.1667, 0.4827], ["N", 0.3333, 0.5, 0.4827], ["N", 0.5, 0.8333, 0.4827], ["N", 0.5, 0.3333, 0.4827], ["N", 0.6667, 0.6667, 0.4827], ["N", 0.8333, 1.0, 0.4827], ["N", 0.6667, 0.1667, 0.4827], ["N", 0.8333, 0.5, 0.4827], ["N", 0.0, 0.8333, 0.4827], ["N", 1.0, 0.3333, 0.4827], ["Ga", 0.1667, 0.6667, 0.4402], ["Ga", 0.3333, 1.0, 0.4402], ["Ga", 0.1667, 0.1667, 0.4402], ["Ga", 0.3333, 0.5, 0.4402], ["Ga", 0.5, 0.8333, 0.4402], ["Ga", 0.5, 0.3333, 0.4402], ["Ga", 0.6667, 0.6667, 0.4402], ["Ga", 0.8333, 1.0, 0.4402], ["Ga", 0.6667, 0.1667, 0.4402], ["Ga", 0.8333, 0.5, 0.4402], ["Ga", 0.0, 0.8333, 0.4402], ["Ga", 1.0, 0.3333, 0.4402], ["N", 0.0, 0.5, 0.4263], ["N", 0.1667, 0.8333, 0.4263], ["N", 0.0, 0.0, 0.4263], ["N", 0.1667, 0.3333, 0.4263], ["N", 0.3333, 0.6667, 0.4263], ["N", 0.3333, 0.1667, 0.4263], ["N", 0.5, 0.5, 0.4263], ["N", 0.6667, 0.8333, 0.4263], ["N", 0.5, 0.0, 0.4263], ["N", 0.6667, 0.3333, 0.4263], ["N", 0.8333, 0.6667, 0.4263], ["N", 0.8333, 0.1667, 0.4263], ["Ga", 0.0, 0.5, 0.3838], ["Ga", 0.1667, 0.8333, 0.3838], ["Ga", 0.0, 0.0, 0.3838], ["Ga", 0.1667, 0.3333, 0.3838], ["Ga", 0.3333, 0.6667, 0.3838], ["Ga", 0.3333, 0.1667, 0.3838], ["Ga", 0.5, 0.5, 0.3838], ["Ga", 0.6667, 0.8333, 0.3838], ["Ga", 0.5, 0.0, 0.3838], ["Ga", 0.6667, 0.3333, 0.3838], ["Ga", 0.8333, 0.6667, 0.3838], ["Ga", 0.8333, 0.1667, 0.3838], ["N", 0.1667, 0.6667, 0.3699], ["N", 0.3333, 1.0, 0.3699], ["N", 0.1667, 0.1667, 0.3699], ["N", 0.3333, 0.5, 0.3699], ["N", 0.5, 0.8333, 0.3699], ["N", 0.5, 0.3333, 0.3699], ["N", 0.6667, 0.6667, 0.3699], ["N", 0.8333, 1.0, 0.3699], ["N", 0.6667, 0.1667, 0.3699], ["N", 0.8333, 0.5, 0.3699], ["N", 0.0, 0.8333, 0.3699], ["N", 1.0, 0.3333, 0.3699], ["H", 0.3333, 1.0, 0.3477], ["H", 0.1667, 0.1667, 0.3477], ["H", 0.3333, 0.5, 0.3477], ["H", 0.5, 0.8333, 0.3477], ["H", 0.6667, 0.6667, 0.3477], ["H", 0.6667, 0.1667, 0.3477], ["H", 0.8333, 0.5, 0.3477], ["H", 0.0, 0.8333, 0.3477], ["H", 1.0, 0.3333, 0.3477], ["Ga", 1.0, 0.4987, 0.9976], ["Ga", 0.1678, 0.8333, 0.9994], ["Ga", 0.0011, 0.9998, 0.0004], ["Ga", 0.1654, 0.3317, 0.0036], ["Ga", 0.3318, 0.6667, 0.0027], ["Ga", 0.3304, 0.1709, 0.0022], ["Ga", 0.5009, 0.5025, 1.0], ["Ga", 0.6663, 0.8392, 0.0016], ["Ga", 0.4977, 0.9989, 0.9999], ["Ga", 0.6663, 0.3326, 0.9986], ["Ga", 0.8306, 0.6664, 0.9983], ["Ga", 0.8383, 0.1706, 0.9995], ["N", 0.1623, 0.6654, 0.014], ["N", 0.3324, 0.002, 0.0136], ["N", 0.1639, 0.1646, 0.0158], ["N", 0.3343, 0.5006, 0.0145], ["N", 0.5002, 0.8361, 0.0151], ["N", 0.502, 0.3369, 0.0141], ["N", 0.6661, 0.6708, 0.0134], ["N", 0.8348, 0.003, 0.0137], ["N", 0.6673, 0.1651, 0.013], ["N", 0.8324, 0.5, 0.0129], ["N", 0.9999, 0.8299, 0.0134], ["N", 0.9992, 0.3347, 0.0145], ["Ga", 0.1648, 0.6661, 0.0563], ["Ga", 0.333, 0.9997, 0.0564], ["Ga", 0.1661, 0.1657, 0.0575], ["Ga", 0.3342, 0.5003, 0.057], ["Ga", 0.5004, 0.8342, 0.0571], ["Ga", 0.5013, 0.3343, 0.0564], ["Ga", 0.6672, 0.6671, 0.0562], ["Ga", 0.8341, 0.001, 0.0564], ["Ga", 0.667, 0.1667, 0.0559], ["Ga", 0.8336, 0.5001, 0.0554], ["Ga", 0.0, 0.8322, 0.056], ["Ga", 0.9992, 0.3339, 0.0567], ["N", 0.0, 0.5, 0.0703], ["N", 0.1667, 0.8333, 0.0703], ["N", 0.0, 0.0, 0.0703], ["N", 0.1667, 0.3333, 0.0703], ["N", 0.3333, 0.6667, 0.0703], ["N", 0.3333, 0.1667, 0.0703], ["N", 0.5, 0.5, 0.0703], ["N", 0.6667, 0.8333, 0.0703], ["N", 0.5, 0.0, 0.0703], ["N", 0.6667, 0.3333, 0.0703], ["N", 0.8333, 0.6667, 0.0703], ["N", 0.8333, 0.1667, 0.0703], ["Ga", 0.0, 0.5, 0.1128], ["Ga", 0.1667, 0.8333, 0.1128], ["Ga", 0.0, 0.0, 0.1128], ["Ga", 0.1667, 0.3333, 0.1128], ["Ga", 0.3333, 0.6667, 0.1128], ["Ga", 0.3333, 0.1667, 0.1128], ["Ga", 0.5, 0.5, 0.1128], ["Ga", 0.6667, 0.8333, 0.1128], ["Ga", 0.5, 0.0, 0.1128], ["Ga", 0.6667, 0.3333, 0.1128], ["Ga", 0.8333, 0.6667, 0.1128], ["Ga", 0.8333, 0.1667, 0.1128], ["N", 0.1667, 0.6667, 0.1267], ["N", 0.3333, 1.0, 0.1267], ["N", 0.1667, 0.1667, 0.1267], ["N", 0.3333, 0.5, 0.1267], ["N", 0.5, 0.8333, 0.1267], ["N", 0.5, 0.3333, 0.1267], ["N", 0.6667, 0.6667, 0.1267], ["N", 0.8333, 1.0, 0.1267], ["N", 0.6667, 0.1667, 0.1267], ["N", 0.8333, 0.5, 0.1267], ["N", 0.0, 0.8333, 0.1267], ["N", 1.0, 0.3333, 0.1267], ["Ga", 0.1667, 0.6667, 0.1692], ["Ga", 0.3333, 1.0, 0.1692], ["Ga", 0.1667, 0.1667, 0.1692], ["Ga", 0.3333, 0.5, 0.1692], ["Ga", 0.5, 0.8333, 0.1692], ["Ga", 0.5, 0.3333, 0.1692], ["Ga", 0.6667, 0.6667, 0.1692], ["Ga", 0.8333, 1.0, 0.1692], ["Ga", 0.6667, 0.1667, 0.1692], ["Ga", 0.8333, 0.5, 0.1692], ["Ga", 0.0, 0.8333, 0.1692], ["Ga", 1.0, 0.3333, 0.1692], ["N", 0.0, 0.5, 0.1832], ["N", 0.1667, 0.8333, 0.1832], ["N", 0.0, 0.0, 0.1832], ["N", 0.1667, 0.3333, 0.1832], ["N", 0.3333, 0.6667, 0.1832], ["N", 0.3333, 0.1667, 0.1832], ["N", 0.5, 0.5, 0.1832], ["N", 0.6667, 0.8333, 0.1832], ["N", 0.5, 0.0, 0.1832], ["N", 0.6667, 0.3333, 0.1832], ["N", 0.8333, 0.6667, 0.1832], ["N", 0.8333, 0.1667, 0.1832], ["Ga", 0.0, 0.5, 0.2257], ["Ga", 0.1667, 0.8333, 0.2257], ["Ga", 0.0, 0.0, 0.2257], ["Ga", 0.1667, 0.3333, 0.2257], ["Ga", 0.3333, 0.6667, 0.2257], ["Ga", 0.3333, 0.1667, 0.2257], ["Ga", 0.5, 0.5, 0.2257], ["Ga", 0.6667, 0.8333, 0.2257], ["Ga", 0.5, 0.0, 0.2257], ["Ga", 0.6667, 0.3333, 0.2257], ["Ga", 0.8333, 0.6667, 0.2257], ["Ga", 0.8333, 0.1667, 0.2257], ["N", 0.1667, 0.6667, 0.2396], ["N", 0.3333, 1.0, 0.2396], ["N", 0.1667, 0.1667, 0.2396], ["N", 0.3333, 0.5, 0.2396], ["N", 0.5, 0.8333, 0.2396], ["N", 0.5, 0.3333, 0.2396], ["N", 0.6667, 0.6667, 0.2396], ["N", 0.8333, 1.0, 0.2396], ["N", 0.6667, 0.1667, 0.2396], ["N", 0.8333, 0.5, 0.2396], ["N", 0.0, 0.8333, 0.2396], ["N", 1.0, 0.3333, 0.2396], ["H", 0.3333, 1.0, 0.2617], ["H", 0.1667, 0.1667, 0.2617], ["H", 0.3333, 0.5, 0.2617], ["H", 0.5, 0.8333, 0.2617], ["H", 0.6667, 0.6667, 0.2617], ["H", 0.6667, 0.1667, 0.2617], ["H", 0.8333, 0.5, 0.2617], ["H", 0.0, 0.8333, 0.2617], ["H", 1.0, 0.3333, 0.2617], ["Hf", 0.4283, 0.0221, 0.7477], ["Si", 0.1822, 0.5841, 0.8517], ["O", 0.6531, 0.7659, 0.8478], ["N", 0.1337, 0.3194, 0.6499], ["O", 0.7971, 0.688, 0.6446], ["O", 0.3368, 0.1994, 0.9622], ["O", 0.5059, 0.6303, 0.906], ["O", 0.5201, 0.6477, 0.6943], ["O", 0.8521, 0.1661, 0.9573], ["O", 0.6298, 0.1295, 0.7619], ["N", 0.661, 0.3167, 0.9572], ["Hf", 0.6608, 0.6978, 0.937], ["O", 0.0717, 0.5898, 0.8735], ["Si", 0.9459, 0.6128, 0.884], ["N", 0.1424, 0.8687, 0.6509], ["O", 0.6634, 0.8566, 0.9589], ["Si", 0.1333, 0.1123, 0.8855], ["O", 0.0113, 0.1665, 0.6985], ["O", 0.764, 0.2859, 0.7073], ["O", 0.336, 0.6953, 0.9639], ["O", 0.0163, 0.8131, 0.7534], ["O", 0.0022, 0.6805, 0.9161], ["Hf", 0.6716, 0.7858, 0.7954], ["O", 0.4505, 0.2209, 0.6834], ["O", 0.8785, 0.8745, 0.8154], ["Hf", 0.4966, 0.5618, 0.8512], ["O", 0.1182, 0.9756, 0.9022], ["Hf", 0.8313, 0.494, 0.9387], ["Si", 0.3441, 0.4456, 0.7912], ["N", 0.3304, 0.6024, 0.8672], ["Si", 0.1593, 0.4763, 0.6636], ["Si", 0.4809, 0.6526, 0.661], ["Hf", 0.4672, 0.2345, 0.8709], ["O", 0.4653, 0.4247, 0.7728], ["O", 0.4931, 0.0126, 0.707], ["Hf", 0.039, 0.381, 0.7933], ["O", 0.2353, 0.7127, 0.8292], ["O", 0.8205, 0.8025, 0.908], ["Hf", 0.6079, 0.1299, 0.8075], ["Si", 0.3343, 0.8211, 0.9473], ["N", 0.0969, 0.4513, 0.6987], ["N", 0.4808, 0.984, 0.9568], ["O", 0.4021, 0.9862, 0.7912], ["O", 0.8073, 0.4703, 0.8952], ["O", 0.9338, 0.2843, 0.8977], ["O", 0.941, 0.5304, 0.7325], ["Hf", 0.5588, 0.9956, 0.8725], ["O", 0.6363, 0.5782, 0.812], ["O", 0.7351, 0.4813, 0.7676], ["N", 0.242, 0.0185, 0.7161], ["O", 0.2451, 0.493, 0.9222], ["Si", 0.9913, 0.1705, 0.6642], ["N", 0.5507, 0.1209, 0.9015], ["Hf", 0.3019, 0.9163, 0.6808], ["O", 0.9817, 0.022, 0.6496], ["Si", 0.6072, 0.4449, 0.7916], ["Si", 0.3545, 0.6288, 0.9032], ["O", 0.633, 0.4964, 0.7135], ["O", 0.0304, 0.5031, 0.6492], ["O", 0.8195, 0.3062, 0.796], ["Si", 0.078, 0.9519, 0.7324], ["O", 0.6027, 0.7933, 0.6466], ["O", 0.5545, 0.4353, 0.8653], ["O", 0.3538, 0.4185, 0.8251], ["Hf", 0.6754, 0.0304, 0.9372], ["O", 0.1976, 0.8403, 0.9567], ["O", 0.1969, 0.7367, 0.6995], ["N", 0.187, 0.3389, 0.7767], ["O", 0.1442, 0.5824, 0.7785], ["N", 0.4717, 0.0099, 0.6503], ["N", 0.6772, 0.6955, 0.7542], ["N", 0.8114, 0.6599, 0.9567], ["O", 0.9652, 0.1845, 0.8142], ["O", 0.6773, 0.9552, 0.8998], ["O", 0.9167, 0.7091, 0.862], ["O", 0.3187, 0.3186, 0.7161], ["Hf", 0.6642, 0.5139, 0.6707], ["O", 0.5041, 0.519, 0.6476], ["Hf", 0.4857, 0.175, 0.9396], ["O", 0.9506, 0.8806, 0.7082], ["O", 0.7938, 0.9687, 0.774], ["Hf", 0.3245, 0.3525, 0.9369], ["Hf", 0.9146, 0.4618, 0.6889], ["O", 0.1618, 0.3133, 0.9639], ["Hf", 0.0338, 0.3414, 0.9351], ["N", 0.7077, 0.3706, 0.6541], ["Hf", 0.8515, 0.8466, 0.8614], ["Hf", 0.7885, 0.3256, 0.7528], ["Hf", 0.9729, 0.0449, 0.7897], ["Hf", 0.5999, 0.1661, 0.6766], ["O", 0.3346, 0.8033, 0.7503], ["N", 0.3165, 0.6165, 0.6519], ["O", 0.9638, 0.3105, 0.7508], ["Hf", 0.9318, 0.2142, 0.8577], ["O", 0.5742, 0.2999, 0.8072], ["O", 0.8708, 0.6276, 0.6899], ["O", 0.4212, 0.6241, 0.7902], ["N", 0.9809, 0.063, 0.8669], ["O", 0.4962, 0.517, 0.9588], ["O", 0.3005, 0.5308, 0.7345], ["Si", 0.3651, 0.2008, 0.7139], ["Hf", 0.3515, 0.7733, 0.7938], ["Hf", 0.1341, 0.3099, 0.7297], ["O", 0.4818, 0.0857, 0.8448], ["O", 0.8458, 0.1657, 0.6522], ["Hf", 0.9621, 0.8343, 0.6673], ["O", 0.4654, 0.2177, 0.7409], ["N", 0.9853, 0.4694, 0.9567], ["Hf", 0.1741, 0.6163, 0.7338], ["O", 0.0797, 0.0807, 0.7504], ["O", 0.0811, 0.4236, 0.8381], ["O", 0.5594, 0.8886, 0.8061], ["O", 0.2694, 0.1659, 0.8643], ["O", 0.1608, 0.2343, 0.9093], ["Hf", 0.0017, 0.8493, 0.9332], ["O", 0.4355, 0.2883, 0.9121], ["Hf", 0.8268, 0.6539, 0.7376], ["O", 0.7263, 0.1184, 0.8469], ["O", 0.3591, 0.7801, 0.913], ["O", 0.0049, 0.9783, 0.9618], ["Hf", 0.4995, 0.5545, 0.7325]]}, "structure_after_r2scan": {"lattice_angstrom": [[9.567, 5.524, 0.0], [-9.567, 5.524, 0.0], [0.0, 0.0, 46.036]], "sites_fractional": [["Ga", 0.0023, 0.5024, 0.6094], ["Ga", 0.1611, 0.8357, 0.6112], ["Ga", 0.9964, 0.004, 0.6083], ["Ga", 0.1653, 0.3349, 0.6097], ["Ga", 0.3311, 0.6666, 0.6113], ["Ga", 0.3342, 0.1646, 0.6036], ["Ga", 0.4966, 0.4998, 0.6063], ["Ga", 0.6578, 0.8306, 0.6088], ["Ga", 0.4953, 0.0021, 0.6117], ["Ga", 0.6771, 0.3398, 0.6135], ["Ga", 0.8253, 0.668, 0.6063], ["Ga", 0.8322, 0.1681, 0.6112], ["N", 0.1672, 0.671, 0.5964], ["N", 0.3278, 0.997, 0.5944], ["N", 0.1669, 0.1679, 0.5956], ["N", 0.3296, 0.499, 0.5946], ["N", 0.4929, 0.8351, 0.5957], ["N", 0.5041, 0.3333, 0.5968], ["N", 0.66, 0.6667, 0.593], ["N", 0.8274, 0.9995, 0.596], ["N", 0.6676, 0.1703, 0.5972], ["N", 0.8363, 0.5045, 0.5958], ["N", 0.9949, 0.8366, 0.5952], ["N", 0.9967, 0.3332, 0.5952], ["Ga", 0.1675, 0.6675, 0.5539], ["Ga", 0.3329, 0.9977, 0.5525], ["Ga", 0.1658, 0.1673, 0.5525], ["Ga", 0.3322, 0.5004, 0.5529], ["Ga", 0.4982, 0.8334, 0.5537], ["Ga", 0.5027, 0.3344, 0.5529], ["Ga", 0.6662, 0.6677, 0.5518], ["Ga", 0.8316, 0.0, 0.5534], ["Ga", 0.6671, 0.1672, 0.5544], ["Ga", 0.8339, 0.4998, 0.5533], ["Ga", 0.0001, 0.834, 0.553], ["Ga", 0.9988, 0.333, 0.5533], ["N", 0.0, 0.5, 0.5392], ["N", 0.1667, 0.8333, 0.5392], ["N", 0.0, 0.0, 0.5392], ["N", 0.1667, 0.3333, 0.5392], ["N", 0.3333, 0.6667, 0.5392], ["N", 0.3333, 0.1667, 0.5392], ["N", 0.5, 0.5, 0.5392], ["N", 0.6667, 0.8333, 0.5392], ["N", 0.5, 0.0, 0.5392], ["N", 0.6667, 0.3333, 0.5392], ["N", 0.8333, 0.6667, 0.5392], ["N", 0.8333, 0.1667, 0.5392], ["Ga", 0.0, 0.5, 0.4966], ["Ga", 0.1667, 0.8333, 0.4966], ["Ga", 0.0, 0.0, 0.4966], ["Ga", 0.1667, 0.3333, 0.4966], ["Ga", 0.3333, 0.6667, 0.4966], ["Ga", 0.3333, 0.1667, 0.4966], ["Ga", 0.5, 0.5, 0.4966], ["Ga", 0.6667, 0.8333, 0.4966], ["Ga", 0.5, 0.0, 0.4966], ["Ga", 0.6667, 0.3333, 0.4966], ["Ga", 0.8333, 0.6667, 0.4966], ["Ga", 0.8333, 0.1667, 0.4966], ["N", 0.1667, 0.6667, 0.4827], ["N", 0.3333, 1.0, 0.4827], ["N", 0.1667, 0.1667, 0.4827], ["N", 0.3333, 0.5, 0.4827], ["N", 0.5, 0.8333, 0.4827], ["N", 0.5, 0.3333, 0.4827], ["N", 0.6667, 0.6667, 0.4827], ["N", 0.8333, 1.0, 0.4827], ["N", 0.6667, 0.1667, 0.4827], ["N", 0.8333, 0.5, 0.4827], ["N", 0.0, 0.8333, 0.4827], ["N", 1.0, 0.3333, 0.4827], ["Ga", 0.1667, 0.6667, 0.4402], ["Ga", 0.3333, 1.0, 0.4402], ["Ga", 0.1667, 0.1667, 0.4402], ["Ga", 0.3333, 0.5, 0.4402], ["Ga", 0.5, 0.8333, 0.4402], ["Ga", 0.5, 0.3333, 0.4402], ["Ga", 0.6667, 0.6667, 0.4402], ["Ga", 0.8333, 1.0, 0.4402], ["Ga", 0.6667, 0.1667, 0.4402], ["Ga", 0.8333, 0.5, 0.4402], ["Ga", 0.0, 0.8333, 0.4402], ["Ga", 1.0, 0.3333, 0.4402], ["N", 0.0, 0.5, 0.4263], ["N", 0.1667, 0.8333, 0.4263], ["N", 0.0, 0.0, 0.4263], ["N", 0.1667, 0.3333, 0.4263], ["N", 0.3333, 0.6667, 0.4263], ["N", 0.3333, 0.1667, 0.4263], ["N", 0.5, 0.5, 0.4263], ["N", 0.6667, 0.8333, 0.4263], ["N", 0.5, 0.0, 0.4263], ["N", 0.6667, 0.3333, 0.4263], ["N", 0.8333, 0.6667, 0.4263], ["N", 0.8333, 0.1667, 0.4263], ["Ga", 0.0, 0.5, 0.3838], ["Ga", 0.1667, 0.8333, 0.3838], ["Ga", 0.0, 0.0, 0.3838], ["Ga", 0.1667, 0.3333, 0.3838], ["Ga", 0.3333, 0.6667, 0.3838], ["Ga", 0.3333, 0.1667, 0.3838], ["Ga", 0.5, 0.5, 0.3838], ["Ga", 0.6667, 0.8333, 0.3838], ["Ga", 0.5, 0.0, 0.3838], ["Ga", 0.6667, 0.3333, 0.3838], ["Ga", 0.8333, 0.6667, 0.3838], ["Ga", 0.8333, 0.1667, 0.3838], ["N", 0.1667, 0.6667, 0.3699], ["N", 0.3333, 1.0, 0.3699], ["N", 0.1667, 0.1667, 0.3699], ["N", 0.3333, 0.5, 0.3699], ["N", 0.5, 0.8333, 0.3699], ["N", 0.5, 0.3333, 0.3699], ["N", 0.6667, 0.6667, 0.3699], ["N", 0.8333, 1.0, 0.3699], ["N", 0.6667, 0.1667, 0.3699], ["N", 0.8333, 0.5, 0.3699], ["N", 0.0, 0.8333, 0.3699], ["N", 1.0, 0.3333, 0.3699], ["H", 0.3333, 1.0, 0.3477], ["H", 0.1667, 0.1667, 0.3477], ["H", 0.3333, 0.5, 0.3477], ["H", 0.5, 0.8333, 0.3477], ["H", 0.6667, 0.6667, 0.3477], ["H", 0.6667, 0.1667, 0.3477], ["H", 0.8333, 0.5, 0.3477], ["H", 0.0, 0.8333, 0.3477], ["H", 1.0, 0.3333, 0.3477], ["Ga", 0.0033, 0.4972, 0.9977], ["Ga", 0.1711, 0.8316, 0.9996], ["Ga", 0.0036, 0.9973, 1.0], ["Ga", 0.1696, 0.3295, 0.0028], ["Ga", 0.3347, 0.6648, 0.0034], ["Ga", 0.3342, 0.1691, 0.0015], ["Ga", 0.5052, 0.5022, 0.9996], ["Ga", 0.6688, 0.8369, 0.0012], ["Ga", 0.501, 0.9965, 0.0001], ["Ga", 0.6696, 0.331, 0.999], ["Ga", 0.834, 0.6647, 0.9983], ["Ga", 0.8408, 0.1684, 0.9991], ["N", 0.1652, 0.6642, 0.0144], ["N", 0.3355, 0.0006, 0.0136], ["N", 0.1672, 0.1626, 0.0154], ["N", 0.3372, 0.4982, 0.0145], ["N", 0.5034, 0.8341, 0.0154], ["N", 0.5047, 0.3357, 0.0141], ["N", 0.6697, 0.6697, 0.0136], ["N", 0.8378, 0.0013, 0.0136], ["N", 0.6704, 0.1632, 0.0132], ["N", 0.8359, 0.4986, 0.0131], ["N", 0.0032, 0.8286, 0.0135], ["N", 0.0032, 0.3325, 0.0142], ["Ga", 0.1649, 0.666, 0.0564], ["Ga", 0.3333, 0.9998, 0.0563], ["Ga", 0.1664, 0.1655, 0.0571], ["Ga", 0.3344, 0.4997, 0.0568], ["Ga", 0.5011, 0.8342, 0.0571], ["Ga", 0.5013, 0.3342, 0.0562], ["Ga", 0.6674, 0.667, 0.0561], ["Ga", 0.8343, 0.0008, 0.0561], ["Ga", 0.6674, 0.1664, 0.0558], ["Ga", 0.8339, 0.5001, 0.0555], ["Ga", 0.0003, 0.832, 0.0559], ["Ga", 0.9997, 0.3336, 0.0564], ["N", 0.0, 0.5, 0.0703], ["N", 0.1667, 0.8333, 0.0703], ["N", 0.0, 0.0, 0.0703], ["N", 0.1667, 0.3333, 0.0703], ["N", 0.3333, 0.6667, 0.0703], ["N", 0.3333, 0.1667, 0.0703], ["N", 0.5, 0.5, 0.0703], ["N", 0.6667, 0.8333, 0.0703], ["N", 0.5, 0.0, 0.0703], ["N", 0.6667, 0.3333, 0.0703], ["N", 0.8333, 0.6667, 0.0703], ["N", 0.8333, 0.1667, 0.0703], ["Ga", 0.0, 0.5, 0.1128], ["Ga", 0.1667, 0.8333, 0.1128], ["Ga", 0.0, 0.0, 0.1128], ["Ga", 0.1667, 0.3333, 0.1128], ["Ga", 0.3333, 0.6667, 0.1128], ["Ga", 0.3333, 0.1667, 0.1128], ["Ga", 0.5, 0.5, 0.1128], ["Ga", 0.6667, 0.8333, 0.1128], ["Ga", 0.5, 0.0, 0.1128], ["Ga", 0.6667, 0.3333, 0.1128], ["Ga", 0.8333, 0.6667, 0.1128], ["Ga", 0.8333, 0.1667, 0.1128], ["N", 0.1667, 0.6667, 0.1267], ["N", 0.3333, 1.0, 0.1267], ["N", 0.1667, 0.1667, 0.1267], ["N", 0.3333, 0.5, 0.1267], ["N", 0.5, 0.8333, 0.1267], ["N", 0.5, 0.3333, 0.1267], ["N", 0.6667, 0.6667, 0.1267], ["N", 0.8333, 1.0, 0.1267], ["N", 0.6667, 0.1667, 0.1267], ["N", 0.8333, 0.5, 0.1267], ["N", 0.0, 0.8333, 0.1267], ["N", 1.0, 0.3333, 0.1267], ["Ga", 0.1667, 0.6667, 0.1692], ["Ga", 0.3333, 1.0, 0.1692], ["Ga", 0.1667, 0.1667, 0.1692], ["Ga", 0.3333, 0.5, 0.1692], ["Ga", 0.5, 0.8333, 0.1692], ["Ga", 0.5, 0.3333, 0.1692], ["Ga", 0.6667, 0.6667, 0.1692], ["Ga", 0.8333, 1.0, 0.1692], ["Ga", 0.6667, 0.1667, 0.1692], ["Ga", 0.8333, 0.5, 0.1692], ["Ga", 0.0, 0.8333, 0.1692], ["Ga", 1.0, 0.3333, 0.1692], ["N", 0.0, 0.5, 0.1832], ["N", 0.1667, 0.8333, 0.1832], ["N", 0.0, 0.0, 0.1832], ["N", 0.1667, 0.3333, 0.1832], ["N", 0.3333, 0.6667, 0.1832], ["N", 0.3333, 0.1667, 0.1832], ["N", 0.5, 0.5, 0.1832], ["N", 0.6667, 0.8333, 0.1832], ["N", 0.5, 0.0, 0.1832], ["N", 0.6667, 0.3333, 0.1832], ["N", 0.8333, 0.6667, 0.1832], ["N", 0.8333, 0.1667, 0.1832], ["Ga", 0.0, 0.5, 0.2257], ["Ga", 0.1667, 0.8333, 0.2257], ["Ga", 0.0, 0.0, 0.2257], ["Ga", 0.1667, 0.3333, 0.2257], ["Ga", 0.3333, 0.6667, 0.2257], ["Ga", 0.3333, 0.1667, 0.2257], ["Ga", 0.5, 0.5, 0.2257], ["Ga", 0.6667, 0.8333, 0.2257], ["Ga", 0.5, 0.0, 0.2257], ["Ga", 0.6667, 0.3333, 0.2257], ["Ga", 0.8333, 0.6667, 0.2257], ["Ga", 0.8333, 0.1667, 0.2257], ["N", 0.1667, 0.6667, 0.2396], ["N", 0.3333, 1.0, 0.2396], ["N", 0.1667, 0.1667, 0.2396], ["N", 0.3333, 0.5, 0.2396], ["N", 0.5, 0.8333, 0.2396], ["N", 0.5, 0.3333, 0.2396], ["N", 0.6667, 0.6667, 0.2396], ["N", 0.8333, 1.0, 0.2396], ["N", 0.6667, 0.1667, 0.2396], ["N", 0.8333, 0.5, 0.2396], ["N", 0.0, 0.8333, 0.2396], ["N", 1.0, 0.3333, 0.2396], ["H", 0.3333, 1.0, 0.2617], ["H", 0.1667, 0.1667, 0.2617], ["H", 0.3333, 0.5, 0.2617], ["H", 0.5, 0.8333, 0.2617], ["H", 0.6667, 0.6667, 0.2617], ["H", 0.6667, 0.1667, 0.2617], ["H", 0.8333, 0.5, 0.2617], ["H", 0.0, 0.8333, 0.2617], ["H", 1.0, 0.3333, 0.2617], ["Hf", 0.4537, 0.0337, 0.7503], ["Si", 0.2006, 0.5902, 0.8525], ["O", 0.6717, 0.7756, 0.8494], ["N", 0.139, 0.3228, 0.6502], ["O", 0.7971, 0.6852, 0.6455], ["O", 0.3489, 0.1972, 0.9615], ["O", 0.5156, 0.6246, 0.9065], ["O", 0.5429, 0.6367, 0.6929], ["O", 0.8581, 0.1652, 0.9574], ["O", 0.6511, 0.1503, 0.762], ["N", 0.671, 0.3148, 0.958], ["Hf", 0.6758, 0.7039, 0.9363], ["O", 0.0854, 0.5863, 0.8744], ["Si", 0.9569, 0.607, 0.8838], ["N", 0.1384, 0.8594, 0.6506], ["O", 0.6706, 0.8533, 0.9595], ["Si", 0.1631, 0.1096, 0.8846], ["O", 0.0175, 0.1749, 0.6985], ["O", 0.7794, 0.3003, 0.7085], ["O", 0.3381, 0.6892, 0.9649], ["O", 0.0334, 0.8466, 0.7537], ["O", 0.0089, 0.6756, 0.9159], ["Hf", 0.6882, 0.7944, 0.7972], ["O", 0.4865, 0.2617, 0.6876], ["O", 0.8935, 0.8743, 0.8151], ["Hf", 0.5151, 0.5689, 0.8523], ["O", 0.144, 0.9766, 0.9034], ["Hf", 0.8383, 0.4915, 0.9385], ["Si", 0.3673, 0.4555, 0.7926], ["N", 0.3477, 0.6079, 0.8679], ["Si", 0.1682, 0.4809, 0.6642], ["Si", 0.4912, 0.65, 0.6609], ["Hf", 0.501, 0.2444, 0.8714], ["O", 0.4903, 0.4363, 0.7744], ["O", 0.492, 0.0297, 0.7072], ["Hf", 0.0648, 0.3902, 0.7939], ["O", 0.2518, 0.7212, 0.8307], ["O", 0.8384, 0.8023, 0.9076], ["Hf", 0.6375, 0.1406, 0.8086], ["Si", 0.3406, 0.8162, 0.948], ["N", 0.1116, 0.4639, 0.6993], ["N", 0.486, 0.9781, 0.9577], ["O", 0.4276, 0.9977, 0.7935], ["O", 0.8179, 0.4632, 0.8947], ["O", 0.954, 0.2777, 0.8977], ["O", 0.9593, 0.5465, 0.7334], ["Hf", 0.5953, 0.9963, 0.8713], ["O", 0.6565, 0.5881, 0.8142], ["O", 0.7603, 0.4969, 0.7702], ["N", 0.2291, 0.0378, 0.7075], ["O", 0.255, 0.4902, 0.9224], ["Si", 0.9964, 0.1739, 0.6643], ["N", 0.5831, 0.1146, 0.9036], ["Hf", 0.3013, 0.926, 0.6806], ["O", 0.9867, 0.0251, 0.6498], ["Si", 0.631, 0.4561, 0.7938], ["Si", 0.3656, 0.6271, 0.9039], ["O", 0.6521, 0.5044, 0.7178], ["O", 0.0398, 0.5085, 0.6496], ["O", 0.8431, 0.3124, 0.7968], ["Si", 0.0802, 0.9721, 0.7292], ["O", 0.6093, 0.7949, 0.647], ["O", 0.5737, 0.4438, 0.8666], ["O", 0.3728, 0.4228, 0.8263], ["Hf", 0.6819, 0.0319, 0.936], ["O", 0.2019, 0.8344, 0.9572], ["O", 0.2084, 0.7541, 0.7021], ["N", 0.2148, 0.3573, 0.776], ["O", 0.1661, 0.5946, 0.7798], ["N", 0.4748, 0.0298, 0.6504], ["N", 0.6927, 0.7077, 0.7555], ["N", 0.8209, 0.6585, 0.9568], ["O", 0.9982, 0.1907, 0.8135], ["O", 0.6883, 0.9382, 0.9013], ["O", 0.9306, 0.7043, 0.8616], ["O", 0.334, 0.3358, 0.7161], ["Hf", 0.6588, 0.5074, 0.6741], ["O", 0.5087, 0.5153, 0.6467], ["Hf", 0.4999, 0.1717, 0.9395], ["O", 0.9407, 0.8791, 0.7085], ["O", 0.8079, 0.9794, 0.7759], ["Hf", 0.3405, 0.3519, 0.9361], ["Hf", 0.9286, 0.4752, 0.6898], ["O", 0.173, 0.3095, 0.963], ["Hf", 0.0446, 0.342, 0.9357], ["N", 0.7183, 0.3778, 0.6546], ["Hf", 0.8718, 0.8464, 0.8613], ["Hf", 0.8152, 0.3469, 0.7542], ["Hf", 0.9896, 0.0432, 0.7889], ["Hf", 0.6133, 0.1789, 0.6775], ["O", 0.3555, 0.8163, 0.7521], ["N", 0.327, 0.6194, 0.6525], ["O", 0.9891, 0.3322, 0.7513], ["Hf", 0.9694, 0.2186, 0.8576], ["O", 0.5995, 0.3113, 0.8093], ["O", 0.8753, 0.6324, 0.6908], ["O", 0.4444, 0.636, 0.7931], ["N", 0.0106, 0.0608, 0.8661], ["O", 0.5082, 0.5182, 0.9588], ["O", 0.3233, 0.5519, 0.7343], ["Si", 0.3669, 0.2084, 0.7137], ["Hf", 0.3702, 0.7836, 0.7958], ["Hf", 0.1487, 0.3213, 0.7295], ["O", 0.5219, 0.0984, 0.8464], ["O", 0.8498, 0.1671, 0.6522], ["Hf", 0.9609, 0.8324, 0.6675], ["O", 0.4283, 0.1951, 0.7447], ["N", 0.9919, 0.4684, 0.9569], ["Hf", 0.1935, 0.63, 0.7351], ["O", 0.0873, 0.1022, 0.7478], ["O", 0.1063, 0.4303, 0.8383], ["O", 0.5793, 0.9011, 0.8096], ["O", 0.3018, 0.1585, 0.8643], ["O", 0.1927, 0.2393, 0.9062], ["Hf", 0.0182, 0.8485, 0.9333], ["O", 0.4594, 0.289, 0.9122], ["Hf", 0.8435, 0.6716, 0.7386], ["O", 0.7646, 0.1234, 0.8477], ["O", 0.3666, 0.7747, 0.9143], ["O", 0.0133, 0.9752, 0.9616], ["Hf", 0.5157, 0.5629, 0.7346]]}, "definitions": "The barrier for holes is the channel's valence edge less the insulator's, and that for electrons is the insulator's conduction edge less the channel's. By our own rule, the glass's valence edge passes over one filled level for every 20 anions, which in oxides usually puts it 0.2 to 0.7 eV under the highest, and with nitrogen can put it further. Its conduction edge passes over up to as many empty levels that are spread over fewer than ten atoms.", "run_times": ["r²SCAN and HSE06 on the channel's crystal (4 atoms): 11 s on 16 vCPUs (Intel Xeon).", "melt, quench and vibrations of the glass with PET-MAD, 6 runs (104 atoms): 2,120 to 2,513 s each on 4 vCPUs (AMD EPYC).", "r²SCAN relaxation of the glass in the DFT code, 6 runs (104 atoms): 270 to 1,382 s each on 16 vCPUs (Intel Xeon).", "levels of the glass in the DFT code, once with HSE06 and twice with dielectric-dependent PBE0, 6 runs (104 atoms): 652 to 1,276 s each on 16 vCPUs (Intel Xeon).", "melt and quench of the insulator on the channel with PET-MAD, 10 runs (289 atoms): 601 to 1,875 s each on 16 vCPUs (AMD EPYC, Intel Xeon).", "r²SCAN relaxation of the stack in the DFT code, 10 runs (379 atoms): 541 to 1,577 s each on 16 vCPUs (Intel Xeon)."]}